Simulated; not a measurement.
{"formula": "CuAlTeSe", "space_group": "Cc", "property": "band gap", "method": {"name": "HSE06, without phonons or spin–orbit coupling, but for the values that name the coupling", "program": "dft", "known_error": "In our tests on 80 compounds of Cu or Ag, HSE06 missed the measured gap by 0.35 eV on average, and was usually too narrow."}, "notes": ["The change that spin–orbit coupling makes to the gap is from HSE06 made self-consistent with it."], "values": {"band_gap_eV": 2.17, "gap_type": "direct", "valence_top_at": "Γ", "conduction_bottom_at": "Γ", "least_direct_gap_eV": 2.17, "band_gap_with_spin_orbit_eV": 2.06, "least_direct_gap_with_spin_orbit_eV": 2.06}, "structure": {"cell": {"a": 8.228, "b": 8.224, "c": 7.036, "beta": 125}, "sites": [["Cu", "4a", 0, 0.1374, 0], ["Al", "4a", 0.0245, 0.3869, 0.499], ["Te", "4a", 0.1355, 0.1218, 0.7498], ["Se", "4a", 0.1385, 0.3758, 0.2491]], "relaxed_in": "r²SCAN", "starting_structure": "a calculated one from the Open Quantum Materials Database"}, "ground_state": {"method": "r²SCAN", "program": "dft", "energy_above_hull_meV_per_atom": 16, "band_gap_eV": 1.52, "band_gap_with_spin_orbit_eV": 1.46, "magnetic_order": "none"}, "run_times": {"this_property": ["HSE06 single point with band energies (8 atoms, 60 k-points, bands at 3 k-points): 41 s on 16 vCPUs (AMD EPYC).", "HSE06 single point (8 atoms, 16 k-points): 21 s on 16 vCPUs (Intel Xeon).", "HSE06+SOC single point (8 atoms, 16 k-points): 64 s on 16 vCPUs (AMD EPYC).", "Together these used 34 vCPU-minutes."]}}